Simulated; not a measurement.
{"formula": "Cu2HgSnTeSe3", "space_group": "Cm", "property": "Seebeck coefficient against doping and temperature", "of": {"carriers": "electrons"}, "method": {"name": "Boltzmann equation at a constant relaxation time, on HSE06's bands with spin–orbit coupling, as our own script fitted them to its levels and r²SCAN's", "program": "The DFT code and BoltzTraP2 26.3.1", "known_error": "In our tests on five undoped semimetals at 300 K, it had the wrong sign in two, and missed the measured coefficients by 8 to 79 μV/K, while it gave another, Fe₂VAl, a false gap of about 1 eV. In later tests with the DFT code on ScAs and WSi₂, whose bands overlap by over 1 eV, it had the right signs, and missed their small coefficients by up to 7 μV/K. Our only test on a doped crystal whose bands overlap by over 0.1 eV in r²SCAN was Cu₃SbSe₄, which is really a semiconductor, and there it missed measured coefficients by up to 370 μV/K."}, "notes": ["BoltzTraP2 interpolated the bands from 361 k-points that symmetry leaves distinct, and misses further points near the edges by about 2 meV.", "The undoped values hang on the gap, and the coefficient above all on the assumption that electrons and holes have the same relaxation time. At 300 K they hold only for a perfect crystal, since a real one's defects can outnumber so few carriers.", "Each mass is that of one parabolic band with as many electrons and the same conductivity or Seebeck coefficient. Those are of the electrons alone, and count the undoped crystal's own among them.", "The values without an axis are for grains of all orientations side by side. In so low a symmetry the axes are the conductivity's principal ones, which are found anew at each doping and temperature.", "While one sign of carrier conducts, the coefficient depends on how the relaxation time changes with energy, and not on its length. The second set of values has scattering in proportion to the density of states, which in doped crystals missed measurements by more, nearly always falling short, and sometimes had the wrong sign.", "Doping only moves the Fermi level in the static crystal's bands, which is crude at 10²¹ per cm³. Phonon drag and polarons are left out, and whether the crystal can be so doped or so heated isn't calculated.", "The remaining notes are on the crystal's structure and ground state.", "r²SCAN+rVV10 puts Cu's and Ag's filled d levels too high, so such a compound's gap is typically 0.6 to 1.1 eV too narrow, and can close."], "caution": "Some of these results are doubtful; see the notes after them.", "structure": {"cell": {"a": 8.395, "b": 8.381, "c": 7.148, "beta": 125.47}, "sites": [["Cu", "4b", 0, 0.2364, 0], ["Hg", "2a", 0.4913, 0, 0.4813], ["Sn", "2a", 0.9774, 0, 0.4819], ["Te", "2a", 0.381, 0, 0.7805], ["Se", "2a", 0.8843, 0, 0.7687], ["Se", "4b", 0.3508, 0.2574, 0.2052]], "relaxed_in": "r²SCAN+rVV10", "starting_structure": "a calculated one from the Open Quantum Materials Database"}, "values": {"seebeck_coefficient_microvolt_per_K": null}, "ground_state": {"method": "r²SCAN+rVV10", "program": "dft", "energy_above_hull_meV_per_atom": 30, "magnetic_order": "none"}, "notes_on_the_results": {"notes": ["The fit to HSE06's levels misses by more than our check allows. So the figures are only a guide, and aren't counted as this crystal's values.", "The bands are r²SCAN's, corrected by a fit to HSE06's own levels at 62 k-points. Near the edges the fit misses a point that is left out of it by about 46 meV, on average.", "The bands have a gap of 0.23 eV, against an overlap of 0.10 eV in r²SCAN with spin–orbit coupling. HSE06 was made self-consistent on a thin k-mesh, which can widen a narrow gap by about 0.05 eV.", "Within 0.3 eV of their bottom, the conduction bands have minima at Γ (one valley) and at the zone-boundary point k = (0, 1, 0) (one valley, 0.22 eV higher). Here k is in the reciprocal axes of the conventional cell. Near the valence band's top the fit misses one of HSE06's own levels by 130 meV. Valleys with a barrier of under 15 meV between them count as one.", "If the real crystal has a gap, even HSE06 may leave it too narrow or closed, since the structure was relaxed without one, which can move the bonds that set it.", "The undoped crystal's own electrons and holes change the coefficient by 10 μV/K or more up to 10¹⁸ per cm³ at 600 K and up to 10¹⁹ at 900 K, and the second set's often at heavier doping and lower temperature too. Those values hang on the gap, and on giving electrons and holes the same relaxation time.", "A null Seebeck coefficient at one doping is where the Fermi level would lie over 0.5 eV beyond the gap, which wasn't calculated.", "The highest power factor is sought among the dopings of 10¹⁷ to 10²¹ per cm³ that give the coefficient the carriers' own sign, and leave the Fermi level within 0.5 eV of the gap. At 600 and 900 K it is still rising at one of those limits. At 300, 600 and 900 K its coefficient is under 100 μV/K in size, so the carriers' own conduction of heat would leave a poor thermoelectric."]}, "run_times": {"this_property": ["r²SCAN single point (8 atoms, 48 k-points): 12 s on 4 vCPUs (AMD EPYC).", "r²SCAN single point (8 atoms, 420 k-points): 24 s on 16 vCPUs (AMD EPYC).", "r²SCAN single point with band energies (8 atoms, 245 k-points, bands at 334 k-points): 37 s on 16 vCPUs (AMD EPYC).", "r²SCAN single point with band energies, 2 runs (8 atoms, 245 k-points): 28 s (bands at 15 k-points) and 28 s (bands at 10 k-points) on 4 vCPUs (AMD EPYC).", "r²SCAN+SOC single point with band energies, 9 runs (8 atoms, 245 k-points): from 52 s (bands at 8 k-points) to 89 s (bands at 104 k-points) on 16 vCPUs (AMD EPYC), summing to 10 min.", "Gaussian-process model of a hybrid's correction to the bands, 5 runs: 2 to 4 s each on 4 vCPUs, summing to 16 s.", "HSE06+SOC single point with band energies, 4 runs (8 atoms, 16 k-points, light settings): from 4.4 min (bands at 12 k-points) to 4.6 min (bands at 18 k-points) on 16 vCPUs (AMD EPYC), summing to 18 min.", "BoltzTraP2, band interpolation and Boltzmann transport (8 atoms, 8 bands, 361 irreducible k-points): 23 s on 4 vCPUs (AMD EPYC).", "BoltzTraP2, band interpolation and search for valleys (8 atoms, 8 bands, 361 irreducible k-points): 23 s on 4 vCPUs (AMD EPYC).", "Together these used 8.0 vCPU-hours."]}}